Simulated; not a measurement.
{"material": "amorphous SiO₂/largely crystalline HfO₂ with an oxide layer of 75% Ga and 25% Eu", "family": "dipole layers between amorphous silica and largely crystalline hafnia", "design": {"dopant": "Eu", "codopant": "Ga", "share": 75}, "added_cations_1e14_per_cm2": {"Eu": 1.81, "Ga": 5.44}, "method": "Learned potentials made this structure. NEP89 quenched the two films, and PET-MAD relaxed them, and then, with every mass set to 25 u, melted the middle of the stack at 5000 K, held it at 3200 K for 4.5 ps, cooled it to 1400 K in 9 ps and then to 100 K, and relaxed it. r²SCAN in VASP at 420 eV (PAW, Γ point, dipole correction) then relaxed it for up to 12 steps, towards 0.12 eV/Å. Atoms tagged 0 stayed where the potentials put them, and those tagged 2 moved as one body. A threshold shift is the vacuum step of a blank, which is the same stack with a layer of HfO₂, less this stack's. The learned potential is poor for open 4f shells, so it melted Y in place of Eu, and only the DFT relaxation tells the two apart. There Eu is trivalent, with its 4f electrons held in the core, so their levels are left out of the gap. Our DFT code has no PAW file of Eu, Gd or Yb with 4f in the core, so VASP calculated these cells. The undoped ones are our DFT code's.", "check_against_measurements": "This method missed its check: for six elements, differences between mean shifts were 0.32 V off, where 0.25 was allowed and predicting no change gives 0.44. That supports a large change's direction, and not its size. The other quantities are unchecked. No measured shift was compared for Eu. No measured shift was compared for Ga.", "limits": "There is no silicon channel, gate metal or fixed charge, and the layer was put at the interface by hand. The potentials have no explicit long-range electrostatics. PET-MAD's energies favour large dipoles more than r²SCAN's do, so it probably exaggerates differences between layers. The slab's free faces can set its gap. The melt's height is fixed by an assumed volume for each oxide, which the added thickness mostly repeats.", "note": "This is one small glass. Its step scatters from glass to glass by 0.6 to 1.2 V, depending on the layer, so only the mean of many is a prediction. A state's shares are of its weight inside VASP's PAW spheres, and another division would give other shares.", "zero_of_the_shifts": "The blank only adds HfO₂ to HfO₂, which should shift nothing, yet its vacuum step lies 0.26 ± 0.05 V from that of the stack with no layer, for an unknown cause. So the zero of these shifts is unsure by about that much, and those from the blank were mostly more negative than the measured ones. This layer's mean shift is negative from the blank and positive from the stack with no layer, so the calculation doesn't show which way it moves a threshold.", "threshold_shift_of_all_cells_V": {"mean": -0.096, "standard_error": 0.076, "cells": 128, "mean_from_the_stack_with_no_layer": 0.169}, "r2SCAN": {"vacuum_step_hafnia_less_silica_eV": 0.988, "slab_gap_eV": 3.388, "highest_filled_state_shares": {"O": 0.89, "Si": 0.0, "Hf": 0.08, "Ga": 0.03, "Eu": 0.0}, "lowest_empty_state_shares": {"O": 0.48, "Si": 0.29, "Hf": 0.04, "Ga": 0.1, "Eu": 0.09}, "threshold_shift_V": -1.442, "largest_force_left_eV_per_angstrom": 0.111, "dopants": {"Eu": {"effective_coordination_number": 4.32, "oxygen_bond_angstrom": 2.3, "share_of_its_oxygens_on_Si": 0.62, "share_of_its_oxygens_on_Hf": 0.5}, "Ga": {"effective_coordination_number": 4.17, "oxygen_bond_angstrom": 1.883, "share_of_its_oxygens_on_Si": 0.29, "share_of_its_oxygens_on_Hf": 0.79}}, "Si_O_Si_bridges": 39, "oxygens_on_one_Si": 18, "O_O_bonds": 0}, "structure_from_the_learned_potentials": {"cell_angstrom": [10.5, 10.5, 29.0], "elements": "O O Si Si Si O O O Si O O Si O O Si O Si O Si Si O O O O O Si O Si O O O O Si O Si Si O O Si O O O O Si O O O O O O Si O O Si O O O O O O Si O Si O Si Si O O O Si Si O O O O O O O Hf O O Hf O Hf O Hf Hf O Hf O Hf Hf O O Hf O O O Hf O O O O O O Hf O O Hf O O Hf O O Hf O Hf O Hf O Hf Hf Hf O Hf O Hf O O O Hf O O O O O O O O O Hf O O Hf O O O O O Ga O Ga Ga Ga O O Eu Eu Ga Ga O O O O", "tags": "11100011100110011011101000011110000000100010011110101111001111101011100022111121112122111221121122212221122111211111211112212211121212112211111211111111111111111111", "positions_angstrom": [[6.289, 9.489, 10.675], [10.1, 1.247, 9.715], [0.088, 5.215, 10.564], [5.177, 0.056, 6.866], [10.236, 8.836, 7.252], [8.065, 0.122, 8.565], [1.096, 5.054, 15.704], [1.93, 1.992, 10.485], [5.849, 0.384, 13.62], [1.141, 4.42, 7.645], [4.697, 5.555, 5.685], [5.821, 6.086, 13.135], [6.426, 10.052, 14.922], [2.021, 5.082, 5.28], [1.091, 3.98, 6.079], [10.302, 6.316, 18.066], [7.479, 9.7, 11.766], [6.965, 6.523, 6.828], [9.318, 10.362, 9.541], [4.805, 4.241, 9.383], [1.001, 6.205, 9.502], [5.476, 10.496, 8.429], [7.763, 6.623, 9.231], [4.266, 1.364, 6.466], [8.49, 2.088, 6.836], [3.159, 6.142, 5.811], [2.283, 10.496, 5.495], [4.957, 9.66, 9.786], [0.956, 5.419, 11.904], [4.196, 2.703, 9.275], [4.342, 6.448, 12.603], [9.384, 10.019, 6.456], [2.674, 8.983, 6.009], [4.204, 9.258, 6.586], [2.622, 1.268, 6.479], [8.585, 3.684, 6.492], [8.774, 4.814, 7.672], [2.877, 6.382, 7.398], [3.036, 1.536, 9.429], [6.706, 0.15, 6.259], [2.934, 7.616, 5.127], [1.292, 8.655, 6.84], [10.268, 2.618, 12.041], [8.154, 0.487, 6.987], [1.854, 2.555, 5.9], [8.867, 9.825, 10.963], [3.339, 5.09, 9.546], [7.752, 8.624, 12.914], [3.738, 5.187, 16.468], [9.471, 7.399, 7.059], [2.433, 4.253, 16.271], [7.084, 4.106, 5.901], [6.084, 4.61, 10.375], [0.351, 2.366, 10.577], [3.785, 0.328, 10.347], [6.878, 6.438, 11.896], [10.009, 3.853, 5.646], [5.543, 4.683, 8.049], [2.544, 1.448, 13.073], [8.981, 5.293, 10.929], [7.396, 5.713, 10.564], [1.525, 8.537, 15.918], [2.082, 1.831, 14.558], [2.164, 1.002, 8.039], [2.418, 9.773, 16.532], [2.068, 5.464, 8.461], [0.234, 3.787, 9.838], [4.056, 8.343, 9.9], [2.363, 3.718, 17.86], [8.352, 6.4, 7.691], [6.032, 5.204, 6.575], [10.206, 9.215, 8.832], [9.398, 3.315, 22.228], [1.892, 10.176, 21.61], [4.431, 1.239, 20.187], [5.196, 3.765, 19.001], [10.078, 10.47, 13.502], [6.31, 4.323, 16.378], [3.334, 8.576, 22.058], [5.083, 6.817, 18.169], [9.606, 1.658, 20.22], [5.963, 10.358, 17.094], [9.976, 8.66, 23.873], [5.944, 3.756, 20.989], [1.922, 1.581, 23.535], [3.103, 1.539, 21.872], [0.614, 8.919, 14.042], [4.981, 5.688, 20.872], [6.686, 3.135, 14.748], [4.152, 3.358, 22.024], [8.709, 1.397, 22.024], [0.399, 10.494, 19.73], [6.804, 8.433, 16.756], [6.833, 4.732, 22.769], [6.008, 10.462, 20.833], [2.461, 5.055, 19.997], [9.788, 7.01, 21.987], [7.235, 7.722, 23.8], [5.96, 6.596, 22.848], [6.914, 0.68, 18.729], [9.903, 10.151, 21.733], [1.527, 3.532, 21.735], [2.003, 8.627, 23.688], [6.808, 1.941, 21.282], [2.051, 8.935, 12.472], [0.649, 6.902, 23.448], [1.746, 6.791, 21.75], [6.785, 1.646, 16.283], [6.412, 7.553, 19.79], [10.286, 3.471, 18.195], [1.915, 5.007, 23.758], [7.69, 8.405, 14.876], [8.51, 6.365, 15.846], [8.59, 3.09, 14.097], [8.903, 4.812, 18.737], [9.561, 8.717, 15.504], [8.742, 5.219, 21.989], [10.27, 5.105, 20.297], [1.074, 3.53, 19.608], [2.145, 10.278, 18.086], [1.116, 6.918, 19.699], [3.046, 5.152, 22.049], [0.534, 3.364, 23.429], [2.113, 0.396, 15.388], [8.405, 8.519, 22.395], [9.918, 1.399, 23.716], [6.537, 6.32, 16.66], [6.237, 6.905, 14.542], [7.754, 4.432, 20.366], [7.402, 10.312, 22.392], [3.824, 5.224, 18.492], [9.939, 5.19, 23.769], [6.046, 4.55, 13.527], [5.419, 8.367, 21.611], [7.45, 6.816, 21.4], [2.973, 8.183, 20.128], [3.964, 6.743, 23.11], [4.33, 10.5, 22.296], [0.597, 2.49, 14.521], [7.586, 9.042, 20.259], [10.444, 6.934, 16.206], [1.923, 1.671, 19.859], [7.504, 6.317, 18.445], [0.71, 10.249, 23.322], [2.887, 3.015, 15.311], [5.383, 1.858, 13.981], [7.124, 0.583, 12.571], [2.434, 6.9, 18.112], [7.855, 3.13, 18.161], [3.365, 1.16, 18.719], [5.275, 9.272, 19.031], [9.684, 1.698, 13.548], [3.134, 10.446, 12.29], [6.091, 2.754, 17.671], [4.55, 1.431, 17.385], [0.208, 6.941, 14.051], [10.48, 4.611, 13.752], [2.888, 7.099, 11.309], [3.75, 8.273, 18.424], [8.619, 1.506, 18.544], [9.91, 0.353, 18.066], [4.726, 9.955, 12.941], [3.966, 9.267, 16.72], [0.193, 8.575, 19.598]]}, "structure_after_r2SCAN": {"cell_angstrom": [10.5, 10.5, 29.0], "elements": "O O Si Si Si O O O Si O O Si O O Si O Si O Si Si O O O O O Si O Si O O O O Si O Si Si O O Si O O O O Si O O O O O O Si O O Si O O O O O O Si O Si O Si Si O O O Si Si O O O O O O O Hf O O Hf O Hf O Hf Hf O Hf O Hf Hf O O Hf O O O Hf O O O O O O Hf O O Hf O O Hf O O Hf O Hf O Hf O Hf Hf Hf O Hf O Hf O O O Hf O O O O O O O O O Hf O O Hf O O O O O Ga O Ga Ga Ga O O Eu Eu Ga Ga O O O O", "tags": "11100011100110011011101000011110000000100010011110101111001111101011100022111121112122111221121122212221122111211111211112212211121212112211111211111111111111111111", "positions_angstrom": [[6.245, 9.501, 10.678], [10.104, 1.258, 9.689], [0.045, 5.265, 10.552], [5.177, 0.056, 6.866], [10.236, 8.836, 7.252], [8.065, 0.122, 8.565], [1.071, 5.337, 15.696], [1.895, 2.058, 10.455], [5.832, 0.545, 13.578], [1.141, 4.42, 7.645], [4.697, 5.555, 5.685], [5.779, 6.262, 13.132], [6.439, 10.24, 14.877], [2.021, 5.082, 5.28], [1.091, 3.98, 6.079], [10.225, 6.583, 18.045], [7.439, 9.768, 11.753], [6.965, 6.523, 6.828], [9.32, 10.372, 9.543], [4.795, 4.264, 9.389], [0.972, 6.219, 9.464], [5.476, 10.496, 8.429], [7.764, 6.646, 9.217], [4.266, 1.364, 6.466], [8.49, 2.088, 6.836], [3.159, 6.142, 5.811], [2.283, 10.496, 5.495], [4.916, 9.696, 9.796], [0.895, 5.526, 11.893], [4.193, 2.724, 9.252], [4.292, 6.645, 12.645], [9.384, 10.019, 6.456], [2.674, 8.983, 6.009], [4.204, 9.258, 6.586], [2.622, 1.268, 6.479], [8.585, 3.684, 6.492], [8.774, 4.814, 7.672], [2.877, 6.382, 7.398], [3.017, 1.581, 9.426], [6.706, 0.15, 6.259], [2.934, 7.616, 5.127], [1.292, 8.655, 6.84], [10.182, 2.674, 11.995], [8.154, 0.487, 6.987], [1.854, 2.555, 5.9], [8.834, 9.84, 10.949], [3.318, 5.07, 9.522], [7.714, 8.728, 12.926], [3.732, 5.454, 16.439], [9.471, 7.399, 7.059], [2.42, 4.531, 16.24], [7.084, 4.106, 5.901], [6.069, 4.665, 10.372], [0.305, 2.409, 10.563], [3.767, 0.394, 10.341], [6.81, 6.58, 11.849], [10.009, 3.853, 5.646], [5.543, 4.683, 8.049], [2.496, 1.699, 13.05], [8.939, 5.357, 10.955], [7.357, 5.78, 10.574], [1.498, 8.796, 15.894], [2.033, 2.096, 14.534], [2.164, 1.002, 8.039], [2.407, 10.024, 16.491], [2.068, 5.464, 8.461], [0.176, 3.836, 9.828], [3.979, 8.404, 9.877], [2.334, 3.981, 17.815], [8.352, 6.4, 7.691], [6.032, 5.204, 6.575], [10.206, 9.215, 8.832], [9.367, 3.556, 22.146], [1.861, 10.417, 21.528], [4.418, 1.498, 20.129], [5.159, 4.005, 18.951], [9.967, 10.658, 13.503], [6.259, 4.531, 16.33], [3.304, 8.817, 21.976], [5.04, 7.049, 18.118], [9.601, 1.91, 20.153], [5.945, 10.569, 17.047], [9.946, 8.9, 23.791], [5.922, 3.992, 20.946], [1.892, 1.822, 23.452], [3.073, 1.78, 21.79], [0.555, 9.168, 14.065], [4.933, 5.906, 20.806], [6.619, 3.321, 14.735], [4.121, 3.599, 21.942], [8.678, 1.638, 21.942], [0.377, 10.737, 19.698], [6.76, 8.625, 16.72], [6.802, 4.973, 22.687], [5.977, 10.706, 20.781], [2.41, 5.296, 19.936], [9.758, 7.25, 21.905], [7.204, 7.964, 23.717], [5.929, 6.837, 22.766], [6.899, 0.927, 18.65], [9.872, 10.392, 21.651], [1.496, 3.772, 21.653], [1.973, 8.868, 23.606], [6.784, 2.182, 21.209], [1.974, 9.183, 12.477], [0.618, 7.143, 23.366], [1.715, 7.032, 21.667], [6.749, 1.846, 16.213], [6.4, 7.812, 19.716], [10.25, 3.723, 18.132], [1.884, 5.248, 23.675], [7.677, 8.572, 14.885], [8.518, 6.563, 15.777], [8.501, 3.288, 14.077], [8.858, 5.046, 18.686], [9.534, 8.924, 15.51], [8.711, 5.46, 21.907], [10.227, 5.334, 20.231], [1.028, 3.762, 19.556], [2.151, 10.49, 18.057], [1.073, 7.152, 19.648], [3.015, 5.393, 21.967], [0.504, 3.605, 23.347], [2.082, 0.67, 15.372], [8.374, 8.76, 22.312], [9.888, 1.64, 23.634], [6.448, 6.512, 16.633], [6.219, 7.072, 14.526], [7.719, 4.664, 20.297], [7.371, 10.554, 22.31], [3.792, 5.46, 18.483], [9.908, 5.431, 23.687], [6.004, 4.721, 13.487], [5.388, 8.608, 21.529], [7.411, 7.058, 21.316], [2.959, 8.39, 20.065], [3.934, 6.984, 23.028], [4.299, 10.741, 22.214], [0.534, 2.727, 14.505], [7.558, 9.29, 20.183], [10.438, 7.173, 16.213], [1.894, 1.914, 19.799], [7.446, 6.517, 18.372], [0.68, 10.49, 23.24], [2.838, 3.299, 15.254], [5.369, 2.028, 13.913], [7.068, 0.686, 12.477], [2.371, 7.133, 18.047], [7.829, 3.367, 18.079], [3.342, 1.402, 18.668], [5.245, 9.523, 18.95], [9.616, 1.893, 13.574], [3.086, 10.67, 12.32], [6.057, 2.943, 17.651], [4.529, 1.651, 17.329], [0.206, 7.215, 13.995], [10.31, 4.892, 13.8], [2.742, 7.276, 11.404], [3.707, 8.511, 18.357], [8.629, 1.752, 18.45], [9.94, 0.594, 18.0], [4.67, 10.124, 12.948], [3.955, 9.51, 16.635], [0.2, 8.826, 19.55]]}, "run_times": ["melt and quench of 2 cells with the learned potential PET-MAD, 64 runs (164 atoms): 3,142 to 5,667 s each on 4 vCPUs (AMD EPYC).", "r²SCAN relaxation in VASP, 128 runs (164 atoms): 1,102 to 7,473 s each on 16 vCPUs (AMD EPYC, Intel Xeon).", "HSE06 single point in VASP, 4 runs (164 atoms): 1,458 to 1,995 s each on 16 vCPUs (AMD EPYC, Intel Xeon)."]}